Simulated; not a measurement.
{"formula": "V6Ru5Rh", "space_group": "C2/m", "property": "relaxed structure and formation energy", "method": {"name": "r²SCAN", "program": "dft", "known_error": "On magnetic metals in our tests, it missed measured formation enthalpies by 0.08 eV per atom and volumes by 2% on average. Its competing phases and elements may have used any of our builds. Put on one zero, their energies agreed within 0.13 meV per atom in nine of ten, but about one magnetic run in fifty ended in another state."}, "notes": ["A learned potential took the relaxation's first steps, and DFT finished it. No distortion of lower symmetry was looked for, except any that an order of spins or orbitals brings, so the crystal may be unstable against one.", "The hull is built from a list of measured and predicted phases of these elements, in the same method. Most of those were relaxed by a learned potential and then loosely by DFT, which in a few left the potential's cell as it was.", "In our tests the cohesive energies of 22 transition metals missed by 0.4 eV per atom on average, and a compound carries its elements' errors in proportion.", "The states at the Fermi level are averaged over about 0.1 eV.", "A label such as V1 counts that element's sites, in the structure's order.", "The formation energy is relative to bcc V, hcp Ru and fcc Rh.", "Our list of phases has no other structure of this formula, so none was compared.", "r²SCAN can give a metal moments that are too large, or that the real one lacks, and can choose the wrong order."], "values": {"formation_energy_eV_per_atom": -0.321, "energy_above_hull_meV_per_atom": 27, "cohesive_energy_eV_per_atom": 5.73, "band_gap_eV": 0.0, "states_at_fermi_level_per_eV_per_atom": 0.55, "unenhanced_sommerfeld_coefficient_mJ_per_K2_per_mol_of_atoms": 1.31, "density_g_per_cm3": 9.39, "volume_Å3_per_atom": 13.47, "magnetic_order": "antiferromagnetic", "kind_of_order_is_decided_in_this_method": true, "net_moment_μB_per_formula_unit": 0.0, "dimensions_of_bonding": 3, "is_polar": false, "nearest_neighbours_Å": {"V–V": 2.47, "V–Ru": 2.48, "V–Rh": 2.62}, "neighbours": {"V1": "6 Ru (4 at 2.48 and 2 at 2.59 Å), 2 Rh at 2.62 Å and 6 V at 2.84 to 3.16 Å", "V2": "6 V (1 at 2.47 and 5 at 2.88 to 3.31 Å), 7 Ru at 2.60 to 2.70 Å and 1 Rh at 2.71 Å", "Ru1": "8 V (4 at 2.59 and 4 at 2.70 Å), 2 Rh at 2.88 Å and 4 Ru (2 at 2.96 and 2 at 2.98 Å)", "Ru2": "8 V at 2.48 to 2.65 Å and 5 Ru at 2.88 to 2.98 Å", "Ru3": "8 V at 2.48 to 2.66 Å, 3 Ru (2 at 2.88 and 1 at 2.89 Å) and 2 Rh at 2.95 and 2.96 Å", "Rh": "8 V (4 at 2.62 and 4 at 2.71 Å) and 6 Ru (2 at 2.88, 2 at 2.95 and 2 at 2.96 Å)"}, "lowest_mixture_of_other_formulas": [{"formula": "V5Ru3", "space_group": "Cmmm", "share_of_atoms": 0.556, "formation_energy_eV_per_atom": -0.367, "structure_is_from": "Alexandria"}, {"formula": "V3Ru5", "space_group": "Pbam", "share_of_atoms": 0.333, "formation_energy_eV_per_atom": -0.29, "structure_is_by_analogy": true}, {"formula": "VRh3", "space_group": "P6_3/mmc", "share_of_atoms": 0.111, "formation_energy_eV_per_atom": -0.424, "structure_is_from": "the Materials Project"}], "energy_above_that_mixture_meV_per_atom": 27}, "structure": {"cell": {"a": 13.298, "b": 5.769, "c": 4.339, "beta": 103.83}, "sites": [["V", "4g", 0, 0.2466, 0], ["V", "8j", 0.1773, 0.2495, 0.632], ["Ru", "2c", 0, 0, 0.5], ["Ru", "4i", 0.157, 0, 0.1118], ["Ru", "4i", 0.3445, 0, 0.888], ["Rh", "2d", 0, 0.5, 0.5]], "relaxed_in": "r²SCAN", "before_relaxation": {"source": "a calculated one from the Alexandria database", "space_group": "C2/m", "cell": {"a": 13.36, "b": 5.823, "c": 4.36, "beta": 103.79}, "sites": [["V", "4g", 0, 0.2459, 0], ["V", "8j", 0.178, 0.2497, 0.6298], ["Ru", "2c", 0, 0, 0.5], ["Ru", "4i", 0.1575, 0, 0.1135], ["Ru", "4i", 0.3442, 0, 0.8858], ["Rh", "2d", 0, 0.5, 0.5]]}}, "notes_on_the_results": {"notes": ["The VRh₃ in the mixture lies 9 meV per atom below a measured form, which is in space group Pm-3m (COD 1523066)."]}, "run_times": {"relaxation_and_ground_state": ["The learned potential PET-OMat, first guess at the structure, which DFT may not use (12 atoms): 17 s on 4 vCPUs (AMD EPYC).", "r²SCAN single point (12 atoms, 60 k-points, spin-polarised): 18 s on 4 vCPUs (AMD EPYC).", "r²SCAN single point, 28 runs: from 8 s (12 atoms, 324 k-points, light settings) to 4.6 min (24 atoms, 288 k-points, spin-polarised) on 16 vCPUs, summing to 24 min.", "r²SCAN relaxation, 3 runs (spin-polarised): from 27 s (12 atoms, 224 k-points, 5 steps) to 2.1 min (24 atoms, 5×5×5 k-mesh, 5 steps) on 16 vCPUs (AMD EPYC), summing to 3.8 min.", "r²SCAN single point, 10 runs (spin-polarised, light settings): from 94 s (24 atoms, 144 k-points) to 8.2 min (12 atoms, 324 k-points) on 16 vCPUs, summing to 31 min.", "r²SCAN single point (12 atoms, 324 k-points, spin-polarised, light settings): 6.2 min on 32 vCPUs (AMD EPYC).", "r²SCAN single point with band energies (24 atoms, 288 k-points, bands at 206 k-points, spin-polarised): 2.4 min on 16 vCPUs (AMD EPYC).", "Together these used 20 vCPU-hours."]}}